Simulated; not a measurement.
{"formula": "MgZn2Se3", "space_group": "Cc", "property": "point defect", "of": {"defect": "Li on Mg's site"}, "method": {"name": "r²SCAN supercell at one k-point, searched from several starting structures in PBEsol, corrected for its size, and set against HSE06's band edges", "program": "VASP 6.6.1, with our DFT code for the band edges and the permittivity, and pydefect 0.10.1 for the correction", "known_error": "Twenty-four acceptors' levels were 0.26 eV from measured ones on average, and mostly too deep, and localised holes were up to 0.8 eV too deep; formation energies were 0.5 eV off for Schottky and Frenkel pairs, nearly all in halides, and a like calculation of neutral oxygen vacancies was 0.8 eV off."}, "notes": ["Charges from +1 to −1 were calculated, in a supercell of 48 atoms whose images lie 10.8 Å apart. There, at one mean-value k-point, away from Γ, VASP relaxed nine defect structures with PBEsol, and then, with r²SCAN, the best at each charge that the defect held. A relaxation stops, often at its first step in the second functional, once it is predicted to gain under 4 meV more in the first or 8 meV in the second, and that gain is counted. One that runs out of steps may have up to 50 meV left. The size correction (after Kumagai and Oba) uses a static permittivity of 8.4 to 8.5 by axis.", "The remaining notes are on the crystal's structure and ground state.", "The gap in r²SCAN is typically 20 to 30% too narrow, by our tests."], "caution": "Some of these results are doubtful; see the notes after them.", "values": {"host_band_gap_eV": 2.78, "stable_charges": [0, -1], "further_charges_may_be_stable": true, "transition_levels": [{"charges": "0/-1", "above_valence_band_eV": 0.5, "below_conduction_band_eV": 2.28}], "formation_energy_with_fermi_level_at_valence_band_top_eV": {"+1": 1.34, "0": 0.93, "-1": 1.43}, "formation_energy_with_fermi_level_in_mid_gap_eV": 0.04, "growth_for_these_energies": {"favours_the_defect": "most", "chemical_potentials_from_elements_at_0_K_eV": {"Li": -2.13, "Mg": -2.91}, "in_equilibrium_with": ["the phases into which the crystal would decompose, in its place", "solid MgSe from the Materials Project", "solid Li₂Se from the Materials Project", "solid MgSe₂ from the Materials Project"]}, "unpaired_electrons": {"0": 1, "-1": 0}}, "structure": {"cell": {"a": 7.051, "b": 12.238, "c": 7.042, "beta": 109.34}, "sites": [["Mg", "4a", 0, 0.0856, 0], ["Zn", "4a", 0.0007, 0.2527, 0.5005], ["Zn", "4a", 0.0019, 0.4172, 0.0005], ["Se", "4a", 0.37, 0.411, 0.1162], ["Se", "4a", 0.3714, 0.2432, 0.629], ["Se", "4a", 0.3861, 0.0824, 0.1296]], "relaxed_in": "r²SCAN", "starting_structure": "a calculated one from the Alexandria database"}, "ground_state": {"method": "r²SCAN", "program": "our DFT code", "energy_above_hull_meV_per_atom": 13, "magnetic_order": "none"}, "notes_on_the_results": {"notes": ["Aligned by the mean electrostatic potential, HSE06's valence-band top lies 0.34 eV below r²SCAN's, and its conduction-band bottom 0.14 eV above r²SCAN's, whose gap is 2.31 eV with the supercell's settings. Unless it is said below, a deep level stays put while those edges move, so its depth changes by that edge's shift.", "At the level (0/−1) the hole is localised on a single Se (one with 1 Li, 1 Mg and 2 Zn neighbours), though it is at the point of spreading. Its energy is taken from the orbital that it empties, in the distorted cell with that orbital filled, since r²SCAN would spread it out, and moves with the valence-band top from r²SCAN to HSE06. In our tests holes that spread this far over their neighbours came out 0.2 to 0.3 eV too deep in a cell of the usual size. It isn't known whether the defect can turn positive, since no starting structure put a second hole into the first one's distortion.", "At a charge of −1, it has 4 Se at 2.50 Å, where Mg had 4 Se at 2.56 Å. At a charge of 0 the defect has the localised hole. 51% of its orbital is on one Se, with 15% in all on two more Se nearby. The first Se's 2 bonds to Zn, of 2.42 Å, lengthen by 0.07 Å, its bond to Li, of 2.48 Å, lengthens by 0.44 Å, and its bond to Mg, of 2.53 Å, lengthens by 0.09 Å. The Se moves 0.37 Å relative to those neighbours.", "At a charge of +1 it or the atoms near it can rearrange, but the best such structure that was found misses being stable by 0.41 eV where it comes nearest: it has 4 Se at 2.39 to 2.59 Å, where Mg had 4 Se at 2.56 Å, and lies 0.5 Å off the site, and one Se atom has moved 1.0 Å off its site, and two Se have formed a bond of 2.45 Å.", "These energies put the crystal 13 meV per atom above its competing phases of other formulas, which is within the functional's error, so it is taken as level with them, which narrows the chemical potentials' range or fixes them.", "The following capture's numbers are only for information, and aren't settled, since the carrier is loosely trapped, and in GaN such a one's emission came out 0.8 eV too low. At a charge of 0 the defect can capture an electron from the conduction-band bottom, which frees 2.28 eV. The atoms then move, by 4.2 amu^½ Å in mass-weighted distance, and give 0.60 eV to phonons, so the emission peaks at 1.68 eV. Of that relaxation, 0.12 eV is the correction for the cell's size, mostly for the ions' polarisation beyond it. The motion and its forces are only those within the cell. By the forces that set off that motion, the phonons' mean energy is 25 meV, and so the Huang–Rhys factor is 24. That makes the band 0.29 eV wide at half its height in the cold, and 0.43 eV at 300 K. The two states' parabolas cross 1.2 eV up, which is the classical barrier to capture without light. Any error in HSE06's gap passes into these energies.", "With the Fermi level less than 1.35 eV below the conduction-band bottom its energy is below zero, so it would form until it had pushed the Fermi level back.", "Only the nearest neighbours are listed, so longer bonds may be left out. HSE06 often makes so wide a gap too narrow, by a few tenths of an eV or, in the widest, by over 2 eV, so levels may lie further from one edge or both than is given, and one just inside the true gap may be missed. The edges' error also passes into the formation energies of charged states, and of those with a shallow or localised carrier."]}, "run_times": {"this_property": ["Our DFT code, r²SCAN single point (12 atoms, 36 k-points): 13 s on 4 vCPUs (AMD EPYC).", "Our DFT code, HSE06 single point (12 atoms, 36 k-points): 69 s on 16 vCPUs (AMD EPYC).", "Our DFT code, r²SCAN single point with band energies (12 atoms, 4×4×4 k-mesh, bands at 4 k-points): 18 s on 4 vCPUs (AMD EPYC).", "Our DFT code, r²SCAN DFPT Γ-point phonons, permittivity and Born charges with their ground state (12 atoms, 60 k-points, 5×5×5 k-mesh for the density and further k-points of its own for the field's response): 1.8 min on 16 vCPUs (AMD EPYC).", "pydefect, finite-size charge corrections, 11 runs: 2 to 4 s each on 4 vCPUs (AMD EPYC), summing to 37 s.", "Its runs, timed or not, include those on the perfect crystal, and any on an element, but not those behind its hull of competing phases."]}}